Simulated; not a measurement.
{"formula": "K3YPu2Se6", "space_group": "C2/m", "property": "band gap", "method": {"name": "HSE06, without phonons or spin–orbit coupling", "program": "dft", "known_error": "We have no test on such magnets, and in our tests on four magnetic dioxides of actinides HSE06 missed the measured gap by 0.3 eV on average."}, "notes": ["Whether the gap is direct is judged in the zone of the magnetic cell, which is 4 times as large as the crystal's primitive cell and folds its bands.", "Spin–orbit coupling, which is left out, splits a partly filled f shell, and may change this gap markedly.", "The remaining notes are on the crystal's structure and ground state.", "A partly filled 5f shell has several states in r²SCAN, and a calculation can end in one that is up to 0.1 eV per atom above the lowest, with another gap and another ranking of the magnetic orders.", "r²SCAN puts the filled 5f levels of plutonium too high and the empty ones too low, so the real gap may be much wider than r²SCAN's.", "r²SCAN+rVV10 can choose the wrong magnetic order, or give one to a crystal that really has none."], "caution": "The crystal's structure or ground state is in some doubt; see the notes after the results.", "values": {"band_gap_eV": 2.52, "gap_type": "indirect", "least_direct_gap_eV": 2.59, "band_gap_with_spin_orbit_eV": null}, "structure": {"cell": {"a": 7.375, "b": 12.78, "c": 7.912, "beta": 108.07}, "sites": [["K", "2a", 0, 0, 0], ["K", "4g", 0, 0.3323, 0], ["Y", "2d", 0, 0.5, 0.5], ["Pu", "4h", 0, 0.1666, 0.5], ["Se", "4i", 0.2417, 0, 0.7095], ["Se", "8j", 0.2339, 0.336, 0.7094]], "relaxed_in": "r²SCAN+rVV10", "starting_structure": "a calculated one from the Alexandria database"}, "ground_state": {"method": "r²SCAN+rVV10", "program": "dft", "energy_above_hull_meV_per_atom": 1, "band_gap_eV": 0.89, "band_gap_with_spin_orbit_eV": 0.74, "magnetic_order": "antiferromagnetic"}, "notes_on_the_results": {"notes": ["HSE06 with spin–orbit coupling isn't set up here for magnets. The change that the coupling makes in r²SCAN+rVV10 would leave a gap of 2.37 eV, but what it does to this partly filled shell there needn't hold in HSE06.", "The remaining notes are on the crystal's structure and ground state.", "The ground state's moments on plutonium are the spins alone, without the orbital moments that spin–orbit coupling brings. The real moments on plutonium, and their order, may be quite different, or they may vanish.", "In its magnetic order, a distortion shifts atoms by up to 0.01 Å, which is averaged out in the structure that is given.", "The ground state's band edges weren't searched for again with spin–orbit coupling, so its gap with that may be too wide."]}, "run_times": {"this_property": ["HSE06 single point with band energies, 2 runs (48 atoms, 4 k-points, bands at 3 k-points, spin-polarised): 2.8 to 3.8 h each on 32 vCPUs (Intel Xeon).", "PBEsol+U single point (48 atoms, 3 k-points, spin-polarised): 8.2 min on 4 vCPUs (Intel Xeon).", "PBEsol+U search for the lowest filling of the orbitals, with its SCF unconverged (48 atoms, 3 k-points, spin-polarised, light settings): 13 min on 4 vCPUs (Intel Xeon).", "Together these used 214 vCPU-hours."]}}